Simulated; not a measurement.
{"series": "Binding of C₃H₄N₂, to give Pt(II) with n × pyrazole, at a net charge of +2", "what_changes": "the number of ligands, n", "about": "These values are gathered from the members' own records, and the series may have further members that aren't given here. A pair of members is compared in the methods that have both. The methods disagree on it if two put it in opposite orders, each by more than any stated margin, and it's otherwise too close to tell if one is within that margin. Signs are counted likewise. A percentage is null where the mean size is within the margin. Agreement between methods doesn't show that they're right.", "quantities": [{"quantity": "log₁₀ K of binding, with 12 outer waters", "methods_and_checks": ["Single points in def2-TZVPD and SMD water, with any CCSD(T) in a local approximation (DLPNO) and near its basis limit, on B3LYP-D4's structures and vibrations of the lowest forms that a learned potential proposed, at 25 °C. Any CCSD(T) has ωB97M-V's outer waters. All methods share their arrangements, which scatter by about 6 kJ/mol a solute, so small differences between members may be chance. Against 553 binding constants that were measured, or follow from measured constants, ωB97M-V's values with 12 outer waters were 2.5 powers of ten off on average (50% of their mean size), with a mean error of +1.8. The other methods' average misses were: PBE0-D3(BJ) 3.3, r²SCAN-D4 2.9, CCSD(T) 2.5 (on 131). Between like-charged cases that differ only in the ion or the ligand, the 2741 changes were off by 67% of their measured mean size, and 92% of the 1754 of a power of ten or more had the right sign. Within one oxidation state, the 2708 changes were off by 67% of their measured mean size, and 92% of the 1736 of a power of ten or more had the right sign. The check of ωB97M-V, whose marks were 2 powers of ten, 50% and 85%, was missed."], "members": [{"member": "n = 1", "note": "[Pt(H₂O)₄]²⁺ + C₃H₄N₂ ⇌ [Pt(C₃H₄N₂)(H₂O)₃]²⁺ + H₂O.", "ωB97M-V": 11.5, "PBE0-D3(BJ)": 13.2, "r²SCAN-D4": 12.7, "CCSD(T)": 12.6}, {"member": "n = 2", "note": "[Pt(C₃H₄N₂)(H₂O)₃]²⁺ + C₃H₄N₂ ⇌ [Pt(C₃H₄N₂)₂(H₂O)₂]²⁺ + H₂O.", "ωB97M-V": 12.0, "PBE0-D3(BJ)": 11.6, "r²SCAN-D4": 12.4, "CCSD(T)": 13.1}], "agreement": {"margin": 0.5, "all methods": {"on_each_member's_sign": {"agree": 2, "disagree": 0}, "on_each_pair's_order": {"agree": 0, "disagree": 0, "too_close_to_tell": 1}}, "PBE0-D3(BJ) against ωB97M-V": {"on_each_member's_sign": {"agree": 2, "disagree": 0}, "on_each_pair's_order": {"agree": 0, "disagree": 0, "too_close_to_tell": 1}, "mean_difference": 0.65, "mean_absolute_difference_as_percent_of_the_mean_size": 8.9, "mean_absolute_difference_in_changes_between_members_as_percent_of_their_mean_size": null}, "r²SCAN-D4 against ωB97M-V": {"on_each_member's_sign": {"agree": 2, "disagree": 0}, "on_each_pair's_order": {"agree": 0, "disagree": 0, "too_close_to_tell": 1}, "mean_difference": 0.8, "mean_absolute_difference_as_percent_of_the_mean_size": 6.8, "mean_absolute_difference_in_changes_between_members_as_percent_of_their_mean_size": null}, "CCSD(T) against ωB97M-V": {"on_each_member's_sign": {"agree": 2, "disagree": 0}, "on_each_pair's_order": {"agree": 0, "disagree": 0, "too_close_to_tell": 1}, "mean_difference": 1.1, "mean_absolute_difference_as_percent_of_the_mean_size": 9.4, "mean_absolute_difference_in_changes_between_members_as_percent_of_their_mean_size": null}}}, {"quantity": "log₁₀ K of binding, with no outer waters", "methods_and_checks": ["Single points in def2-TZVPD and SMD water, with any CCSD(T) in a local approximation (DLPNO) and near its basis limit, on B3LYP-D4's structures and vibrations of the lowest forms that a learned potential proposed, at 25 °C. Each species' form was chosen by ωB97M-V, allowing for outer waters, and so needn't be its lowest without them, or in another method. Against 553 binding constants that were measured, or follow from measured constants, ωB97M-V's values with no outer waters were 9.3 powers of ten off on average (185% of their mean size), with a mean error of +9.3. The other methods' average misses were: PBE0-D3(BJ) 10.0, r²SCAN-D4 10.1, LC-ωPBE-D3(BJ) 10.4, CCSD(T) 9.1 (on 188). Between like-charged cases that differ only in the ion or the ligand, the 2741 changes were off by 121% of their measured mean size, and 93% of the 1754 of a power of ten or more had the right sign. Within one oxidation state, the 2708 changes were off by 120% of their measured mean size, and 93% of the 1736 of a power of ten or more had the right sign. The check of ωB97M-V, whose marks were 2 powers of ten, 50% and 85%, was missed."], "members": [{"member": "n = 1", "note": "[Pt(H₂O)₄]²⁺ + C₃H₄N₂ ⇌ [Pt(C₃H₄N₂)(H₂O)₃]²⁺ + H₂O.", "ωB97M-V": 12.4, "PBE0-D3(BJ)": 14.0, "r²SCAN-D4": 13.7, "LC-ωPBE-D3(BJ)": 14.0, "CCSD(T)": 13.5}, {"member": "n = 2", "note": "[Pt(C₃H₄N₂)(H₂O)₃]²⁺ + C₃H₄N₂ ⇌ [Pt(C₃H₄N₂)₂(H₂O)₂]²⁺ + H₂O.", "ωB97M-V": 12.5, "PBE0-D3(BJ)": 14.0, "r²SCAN-D4": 13.8, "LC-ωPBE-D3(BJ)": 14.2, "CCSD(T)": 13.6}], "agreement": {"margin": 0.5, "all methods": {"on_each_member's_sign": {"agree": 2, "disagree": 0}, "on_each_pair's_order": {"agree": 0, "disagree": 0, "too_close_to_tell": 1}}, "PBE0-D3(BJ) against ωB97M-V": {"on_each_member's_sign": {"agree": 2, "disagree": 0}, "on_each_pair's_order": {"agree": 0, "disagree": 0, "too_close_to_tell": 1}, "mean_difference": 1.55, "mean_absolute_difference_as_percent_of_the_mean_size": 12.4, "mean_absolute_difference_in_changes_between_members_as_percent_of_their_mean_size": null}, "r²SCAN-D4 against ωB97M-V": {"on_each_member's_sign": {"agree": 2, "disagree": 0}, "on_each_pair's_order": {"agree": 0, "disagree": 0, "too_close_to_tell": 1}, "mean_difference": 1.3, "mean_absolute_difference_as_percent_of_the_mean_size": 10.4, "mean_absolute_difference_in_changes_between_members_as_percent_of_their_mean_size": null}, "LC-ωPBE-D3(BJ) against ωB97M-V": {"on_each_member's_sign": {"agree": 2, "disagree": 0}, "on_each_pair's_order": {"agree": 0, "disagree": 0, "too_close_to_tell": 1}, "mean_difference": 1.65, "mean_absolute_difference_as_percent_of_the_mean_size": 13.3, "mean_absolute_difference_in_changes_between_members_as_percent_of_their_mean_size": null}, "CCSD(T) against ωB97M-V": {"on_each_member's_sign": {"agree": 2, "disagree": 0}, "on_each_pair's_order": {"agree": 0, "disagree": 0, "too_close_to_tell": 1}, "mean_difference": 1.1, "mean_absolute_difference_as_percent_of_the_mean_size": 8.8, "mean_absolute_difference_in_changes_between_members_as_percent_of_their_mean_size": null}}}, {"quantity": "the product's shortest bond from the centre to that ligand, in Å", "methods_and_checks": ["B3LYP-D4 in C-PCM water, with no outer waters. Each species' form was chosen by ωB97M-V, allowing for outer waters, and so needn't be its lowest without them, or in another method."], "members": [{"member": "n = 1", "note": "In [Pt(C₃H₄N₂)(H₂O)₃]²⁺.", "B3LYP-D4": 1.989}, {"member": "n = 2", "note": "In [Pt(C₃H₄N₂)₂(H₂O)₂]²⁺.", "B3LYP-D4": 1.987}]}]}